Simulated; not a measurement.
{"formula": "C16H28Mg3N2O24", "space_group": "P-1", "property": "refractive index and optical absorption", "method": {"name": "r²SCAN+rVV10 by independent particles, moved to HSE06's gap, without excitons, local fields, phonons or spin–orbit coupling", "program": "dft", "known_error": "In our tests on 54 crystals with direct gaps over 1.2 eV, it missed the refractive index measured below the gap by 3% on average, while Abbe numbers were about a quarter too high, and absorption near the edge was often only half the measured."}, "notes": ["Local fields would lower the index and the absorption most for light polarised perpendicular to its chains.", "Coordinates of k are in the reciprocal axes of the conventional cell.", "The remaining notes are on the crystal's structure and ground state.", "The gap in r²SCAN+rVV10 is typically 20 to 30% too narrow, by our tests."], "values": {"refractive_index_at_long_wavelengths": 1.65, "electronic_permittivity": 2.73, "refractive_index_at_589_nm": 1.68, "refractive_index_at_589_nm_by_polarisation": {"nearly perpendicular to the bc plane": 1.48, "at 5° from b": 1.77, "nearly perpendicular to the ab plane": 1.79}, "birefringence_at_long_wavelengths": 0.283, "birefringence_at_589_nm": 0.315, "abbe_number": 29, "onset_of_direct_absorption_at_1_per_μm_eV": 4.48, "onset_above_band_gap_eV": 0.0, "onset_of_direct_absorption_at_10_per_μm_eV": 4.85, "direct_absorption_at_589_nm_per_μm": 0, "efficiency_of_an_ideal_solar_cell_0.5_μm_thick_by_direct_absorption_percent": 0.0}, "structure": {"cell": {"a": 7.123, "b": 8.899, "c": 10.916, "alpha": 74.49, "beta": 74.66, "gamma": 78.29}, "sites": [["N", "2i", 0.2807, 0.3795, 0.3238], ["H", "2i", 0.041, 0.0025, 0.7494], ["H", "2i", 0.0664, 0.7412, 0.7033], ["H", "2i", 0.0886, 0.6865, 0.995], ["H", "2i", 0.0908, 0.8644, 0.5704], ["H", "2i", 0.1093, 0.1566, 0.7581], ["H", "2i", 0.1233, 0.2495, 0.036], ["H", "2i", 0.2401, 0.5396, 0.8403], ["H", "2i", 0.2255, 0.4818, 0.7201], ["H", "2i", 0.2861, 0.6026, 0.5256], ["H", "2i", 0.3419, 0.9578, 0.0557], ["H", "2i", 0.3412, 0.7226, 0.1096], ["H", "2i", 0.355, 0.7921, 0.6929], ["H", "2i", 0.349, 0.9739, 0.6295], ["H", "2i", 0.3962, 0.986, 0.9015], ["Mg", "1a", 0, 0, 0], ["Mg", "2i", 0.294, 0.1367, 0.3227], ["C", "2i", 0.2538, 0.2831, 0.5517], ["C", "2i", 0.2766, 0.4185, 0.434], ["C", "2i", 0.2877, 0.4244, 0.0984], ["C", "2i", 0.2912, 0.5709, 0.4357], ["C", "2i", 0.2998, 0.4862, 0.2116], ["C", "2i", 0.3163, 0.6827, 0.318], ["C", "2i", 0.3224, 0.64, 0.2032], ["C", "2i", 0.3271, 0.8484, 0.3182], ["O", "2i", 0.007, 0.8454, 0.6587], ["O", "2i", 0.0185, 0.2251, 0.0047], ["O", "2i", 0.0221, 0.0764, 0.8043], ["O", "2i", 0.2228, 0.5769, 0.7501], ["O", "2i", 0.2369, 0.3077, 0.6622], ["O", "2i", 0.2514, 0.1514, 0.5286], ["O", "2i", 0.2699, 0.5219, 0.9942], ["O", "2i", 0.2795, 0.8907, 0.4253], ["O", "2i", 0.2894, 0.2773, 0.1213], ["O", "2i", 0.2979, 0.9524, 0.9797], ["O", "2i", 0.3775, 0.9471, 0.2127], ["O", "2i", 0.4087, 0.885, 0.6896]], "relaxed_in": "r²SCAN+rVV10", "starting_structure": "a measured one from the Crystallography Open Database"}, "ground_state": {"method": "r²SCAN+rVV10", "program": "dft", "energy_above_hull_meV_per_atom": 93, "magnetic_order": "none"}, "notes_on_the_results": {"notes": ["Every transition is moved up by 1.07 eV, which makes the least direct gap 4.48 eV, as in HSE06. That is also its band gap.", "The transition across r²SCAN+rVV10's least direct gap, at the zone-boundary point k = (0, 0, 0.5), is weak: its Kane energy 2|p|²/m is 0.26 eV, as a mean over polarisations. The first transition at that point whose mean Kane energy is 1 eV or more lies 1.19 eV higher.", "Some polarisation reaches 1 per μm at 4.48 eV, and at 4.83 eV all of them do, a spread of 0.35 eV. The first polarisation lies along c and the last at 8° from a, 81° apart.", "Up to 11 eV, the mean ε₂, smoothed by 0.1 eV, has peaks of 3.5 at 5.9 eV, 1.3 at 7.1 eV and 1.7 at 9.6 eV.", "The onsets share the error of HSE06's gap. In our tests on crystals other than halides to which it gave 4 to 6 eV, HSE06 missed 14 measured band gaps by 0.4 eV on average, nearly always too narrow, and 28 edges of absorption by as much, either way."]}, "run_times": {"this_property": ["HSE06 single point with band energies (73 atoms, 12 k-points, bands at 7 k-points): 32 s on 32 vCPUs (AMD EPYC).", "r²SCAN+rVV10 single point with independent-particle optics (73 atoms, 36 k-points, 301 bands, k·p interpolation between the k-points): 68 s on 16 vCPUs (AMD EPYC).", "r²SCAN+rVV10 single point with independent-particle optics (73 atoms, 36 k-points, 1 k-point for the optics, 99 empty bands): 46 s on 16 vCPUs (AMD EPYC).", "Together these used 47 vCPU-minutes."]}}